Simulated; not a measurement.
{"formula": "BaSr8As6", "space_group": "R-3", "property": "Bader charges", "method": {"name": "r²SCAN+rVV10, with Bader's analysis of the density", "program": "our DFT code", "known_error": "In our tests on over 100 crystals, our DFT code's and VASP's mean charges of an element differed by 0.01 e in the median, and by about 0.3 e at most, in perchlorates, where our DFT code's match a calculation with all the electrons."}, "notes": ["A Bader charge is not an oxidation state: in a salt it's usually smaller, and in an alloy it also counts how the atoms share the space.", "Our own script averages the atoms' charges, and gives any maximum of the density on a bond between two like atoms of a non-metal or metalloid to those atoms."], "caution": "The crystal's structure or ground state is in some doubt; see the notes after the results.", "values": {"mean_charges_e": {"Ba": 1.26, "Sr": 1.38, "As": -2.05}, "mean_basin_volumes_Å3": {"Ba": 29.0, "Sr": 21.9, "As": 48.7}}, "structure": {"cell": {"a": 9.054, "c": 20.984}, "sites": [["Ba", "3a", 0, 0, 0], ["Sr", "6c", 0, 0, 0.3328], ["Sr", "18f", 0.001, 0.3357, 0.774], ["As", "18f", 0.001, 0.3386, 0.9258]], "relaxed_in": "r²SCAN+rVV10", "starting_structure": "a calculated one from the Alexandria database"}, "ground_state": {"method": "r²SCAN+rVV10", "program": "our DFT code", "energy_above_hull_meV_per_atom": 24, "magnetic_order": "none"}, "notes_on_the_results": {"notes": ["The remaining notes are on the crystal's structure and ground state.", "At its size, the gap in r²SCAN+rVV10 is typically 20 to 40% too narrow, by our tests, and can be under half the real one."]}, "run_times": {"this_property": ["Our DFT code, r²SCAN+rVV10 single point with Bader charges (15 atoms, 80 k-points): 13 s on 16 vCPUs (AMD EPYC)."]}}